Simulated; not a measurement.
{"formula": "NbCl5", "space_group": "P2_1/c", "property": "electric field gradients and quadrupole couplings", "method": {"name": "r²SCAN+rVV10", "program": "dft", "known_error": "In our tests on 74 crystals, 83 quadrupole couplings of various elements lay typically 10% from the measured ones, and within 25% four times in five, though small ones can be far off."}, "notes": ["The gradients are for atoms at rest. Vzz is the tensor's principal value of largest size. A coupling is the size of eQVzz/h, for the isotope's tabulated quadrupole moment Q (Stone, IAEA, INDC(NDS)-0833, 2021). A site's number counts its element's sites in the structure's order.", "The remaining notes are on the crystal's structure and ground state.", "In a crystal of molecules, the gap in r²SCAN+rVV10 was typically 35 to 45% narrower than by G₀W₀ in our tests."], "structure": {"cell": {"a": 7.785, "b": 10.108, "c": 11.099, "beta": 134.08}, "sites": [["Nb", "4e", 0.2205, 0.1409, 0.166], ["Cl", "4e", 0.0032, 0.6241, 0.2682], ["Cl", "4e", 0.1798, 0.1368, 0.6331], ["Cl", "4e", 0.1803, 0.6125, 0.6398], ["Cl", "4e", 0.3917, 0.1184, 0.0609], ["Cl", "4e", 0.4252, 0.6229, 0.064]], "relaxed_in": "r²SCAN+rVV10", "starting_structure": "a measured one from the Crystallography Open Database"}, "values": {"sites": {"Nb": {"Vzz_1e21_V_per_m2": -9.33, "asymmetry": 0.39, "isotope": "93Nb", "quadrupole_coupling_size_MHz": 72.2, "highest_NQR_line_MHz": 11.9}, "Cl1": {"Vzz_1e21_V_per_m2": 6.99, "asymmetry": 0.15, "Vzz_axis": "at 14° to its shortest bond (to Nb)", "isotope": "35Cl", "quadrupole_coupling_size_MHz": 13.8, "highest_NQR_line_MHz": 6.93}, "Cl2": {"Vzz_1e21_V_per_m2": 6.73, "asymmetry": 0.67, "Vzz_axis": "towards a neighbouring Nb", "isotope": "35Cl", "quadrupole_coupling_size_MHz": 13.3, "highest_NQR_line_MHz": 7.13}, "Cl3": {"Vzz_1e21_V_per_m2": -12.5, "asymmetry": 0.34, "Vzz_axis": "at 90° to its shortest bond (to Nb)", "isotope": "35Cl", "quadrupole_coupling_size_MHz": 24.7, "highest_NQR_line_MHz": 12.6}, "Cl4": {"Vzz_1e21_V_per_m2": 6.91, "asymmetry": 0.11, "Vzz_axis": "at 14° to its shortest bond (to Nb)", "isotope": "35Cl", "quadrupole_coupling_size_MHz": 13.6, "highest_NQR_line_MHz": 6.84}, "Cl5": {"Vzz_1e21_V_per_m2": 6.66, "asymmetry": 0.79, "Vzz_axis": "towards a neighbouring Nb", "isotope": "35Cl", "quadrupole_coupling_size_MHz": 13.1, "highest_NQR_line_MHz": 7.22}}}, "ground_state": {"method": "r²SCAN+rVV10", "program": "dft", "energy_above_hull_meV_per_atom": 0, "magnetic_order": "none"}, "notes_on_the_results": {"notes": ["By Löwdin's projections, Cl1's p orbital along the axis of Vzz holds 1.69 electrons, and the two across it 1.80 each on average; Cl3's p orbital along the axis of Vzz holds 1.91 electrons, and the two across it 1.74 each on average; Cl4's p orbital along the axis of Vzz holds 1.68 electrons, and the two across it 1.80 each on average. These counts move charge from anions to cations, so they compare only between sites with like neighbours, and to about 0.03 electron. In our tests an imbalance of under 0.2 electron followed the gradient poorly."]}, "run_times": {"this_property": ["r²SCAN+rVV10 single point with electric field gradients (24 atoms, 72 k-points): 18 s on 16 vCPUs (AMD EPYC).", "r²SCAN+rVV10 single point (24 atoms, 72 k-points): 24 s on 16 vCPUs (AMD EPYC).", "Together these used 11 vCPU-minutes."]}}